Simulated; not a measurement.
{"material": "amorphous Sc₀.₆Y₀.₄O₁.₅ on 4H-SiC", "family": "amorphous insulators on GaN and silicon carbide", "design": {"channel": "4H-SiC", "host": "Sc", "guest": "Y", "share": 0.4, "nitrogen": 0}, "what": "one periodic stack of partly crystallised Sc₀.₆Y₀.₄O₁.₅ and 4H-SiC(0001), with two interfaces", "formula": "Sc24Y16C120H24O72Si120", "method": "Quenched from the melt with the learned potential PET-MAD, and partly relaxed in r²SCAN with the channel's inner planes held. The barriers use this stack's line-up, HSE06 edges for the channel, and dielectric-dependent PBE0 edges for the vibrating glass. The channel is two mirrored halves, whose backs are capped with hydrogen and face each other across a gap.", "check_against_measurements": {"summary": "Barriers for holes were compared with 18 photoemission values from three groups, mostly of simple oxides on GaN. A change of insulator within one group's values was 0.63 eV off, against 1.03 eV for predicting no change, but among the metal oxides alone it was hardly better than predicting no change. Barriers for electrons failed the same check (1.6 eV off, no better than no change), and oxynitrides, the interface's own dipole and the other properties are unchecked.", "properties": {"barrier for holes": {"bar": "missed, with an error in a change of 0.63 eV, where 0.5 was allowed and predicting no change gives 1.03", "least_change_taken_as_resolved": "0.65 eV"}}, "failed": {"barrier for electrons": "an error in a change of 1.63 eV, against a bar of 0.50 and 1.60 for predicting no change"}}, "known_limit": "Against 12 measured cases on GaN and SiC, ten of this method's conduction edges were within about 0.8 eV, as often high as low. MgO's was about 3 eV too low, and that of an oxide of Al and Ti 1.5 eV too high. So a change in the barrier for electrons between insulators was no better than predicting none.", "caveats": ["By our own rule, a cell is partly crystallised if its cations' strongest Bragg peak is over half a perfect crystal's. Glassy ones have 0.15 to 0.4 of it, and some lie between.", "The hybrid's gaps of these glasses can miss those of real films by about 2 eV either way. Silica's is 9.9 eV against a measured 8.9 (Afanas'ev and Stesmans, 2000), and MgO's barriers on GaN are 2.3 eV for holes and 0.1 for electrons, against a measured 1.2 and 2.8 (Supardan and colleagues, 2019)."], "quench_ps": 13.8, "partly_crystallised": true, "strongest_bragg_peak_of_the_cations": 0.709, "barriers_ev": {"electrons": 0.364, "holes": 2.307}, "r2scan_gap_at_one_k_point_ev": 2.746, "largest_force_left_ev_angstrom": 0.09, "structure_from_learned_potential": {"lattice_angstrom": [[9.228, 5.328, 0.0], [-9.228, 5.328, 0.0], [0.0, 0.0, 44.137]], "sites_fractional": [["Si", 0.999, 0.5015, 0.6236], ["Si", 0.1618, 0.832, 0.6218], ["Si", 0.002, 0.0038, 0.6209], ["Si", 0.168, 0.3376, 0.6211], ["Si", 0.339, 0.6689, 0.6209], ["Si", 0.3319, 0.1604, 0.6206], ["Si", 0.4941, 0.4908, 0.6196], ["Si", 0.669, 0.8373, 0.62], ["Si", 0.5038, 0.0018, 0.6196], ["Si", 0.6626, 0.3325, 0.6224], ["Si", 0.8308, 0.6683, 0.6229], ["Si", 0.8382, 0.1702, 0.6213], ["C", 0.1671, 0.6664, 0.6084], ["C", 0.332, 0.9953, 0.6065], ["C", 0.1686, 0.1693, 0.607], ["C", 0.3336, 0.5008, 0.606], ["C", 0.5024, 0.8349, 0.606], ["C", 0.4979, 0.328, 0.6059], ["C", 0.6637, 0.6649, 0.6079], ["C", 0.8354, 0.0027, 0.6064], ["C", 0.6703, 0.1703, 0.6072], ["C", 0.8322, 0.5013, 0.6087], ["C", 0.9968, 0.8334, 0.6072], ["C", 0.0009, 0.3372, 0.6072], ["Si", 0.1664, 0.6663, 0.5647], ["Si", 0.3328, 0.9989, 0.5638], ["Si", 0.167, 0.1673, 0.5641], ["Si", 0.3331, 0.5, 0.5636], ["Si", 0.5002, 0.8334, 0.5635], ["Si", 0.4997, 0.3321, 0.5636], ["Si", 0.6664, 0.6664, 0.5643], ["Si", 0.8338, 0.0006, 0.5637], ["Si", 0.6677, 0.1679, 0.5641], ["Si", 0.8333, 0.5003, 0.5649], ["Si", 0.9991, 0.833, 0.5642], ["Si", 0.9999, 0.3344, 0.5643], ["C", 0.1667, 0.5, 0.5497], ["C", 0.3333, 0.8333, 0.5497], ["C", 0.1667, 1.0, 0.5497], ["C", 0.3333, 0.3333, 0.5497], ["C", 0.5, 0.6667, 0.5497], ["C", 0.5, 0.1667, 0.5497], ["C", 0.6667, 0.5, 0.5497], ["C", 0.8333, 0.8333, 0.5497], ["C", 0.6667, 1.0, 0.5497], ["C", 0.8333, 0.3333, 0.5497], ["C", 0.0, 0.6667, 0.5497], ["C", 0.0, 0.1667, 0.5497], ["Si", 0.1667, 0.5, 0.5068], ["Si", 0.3333, 0.8333, 0.5068], ["Si", 0.1667, 1.0, 0.5068], ["Si", 0.3333, 0.3333, 0.5068], ["Si", 0.5, 0.6667, 0.5068], ["Si", 0.5, 0.1667, 0.5068], ["Si", 0.6667, 0.5, 0.5068], ["Si", 0.8333, 0.8333, 0.5068], ["Si", 0.6667, 1.0, 0.5068], ["Si", 0.8333, 0.3333, 0.5068], ["Si", 0.0, 0.6667, 0.5068], ["Si", 0.0, 0.1667, 0.5068], ["C", 0.1667, 0.6667, 0.4925], ["C", 0.3333, 0.0, 0.4925], ["C", 0.1667, 0.1667, 0.4925], ["C", 0.3333, 0.5, 0.4925], ["C", 0.5, 0.8333, 0.4925], ["C", 0.5, 0.3333, 0.4925], ["C", 0.6667, 0.6667, 0.4925], ["C", 0.8333, 0.0, 0.4925], ["C", 0.6667, 0.1667, 0.4925], ["C", 0.8333, 0.5, 0.4925], ["C", 0.0, 0.8333, 0.4925], ["C", 0.0, 0.3333, 0.4925], ["Si", 0.1667, 0.6667, 0.4497], ["Si", 0.3333, 0.0, 0.4497], ["Si", 0.1667, 0.1667, 0.4497], ["Si", 0.3333, 0.5, 0.4497], ["Si", 0.5, 0.8333, 0.4497], ["Si", 0.5, 0.3333, 0.4497], ["Si", 0.6667, 0.6667, 0.4497], ["Si", 0.8333, 0.0, 0.4497], ["Si", 0.6667, 0.1667, 0.4497], ["Si", 0.8333, 0.5, 0.4497], ["Si", 0.0, 0.8333, 0.4497], ["Si", 0.0, 0.3333, 0.4497], ["C", 1.0, 0.5, 0.4356], ["C", 0.1667, 0.8333, 0.4356], ["C", 0.0, 0.0, 0.4356], ["C", 0.1667, 0.3333, 0.4356], ["C", 0.3333, 0.6667, 0.4356], ["C", 0.3333, 0.1667, 0.4356], ["C", 0.5, 0.5, 0.4356], ["C", 0.6667, 0.8333, 0.4356], ["C", 0.5, 1.0, 0.4356], ["C", 0.6667, 0.3333, 0.4356], ["C", 0.8333, 0.6667, 0.4356], ["C", 0.8333, 0.1667, 0.4356], ["Si", 1.0, 0.5, 0.3927], ["Si", 0.1667, 0.8333, 0.3927], ["Si", 0.0, 0.0, 0.3927], ["Si", 0.1667, 0.3333, 0.3927], ["Si", 0.3333, 0.6667, 0.3927], ["Si", 0.3333, 0.1667, 0.3927], ["Si", 0.5, 0.5, 0.3927], ["Si", 0.6667, 0.8333, 0.3927], ["Si", 0.5, 1.0, 0.3927], ["Si", 0.6667, 0.3333, 0.3927], ["Si", 0.8333, 0.6667, 0.3927], ["Si", 0.8333, 0.1667, 0.3927], ["C", 0.1667, 0.6667, 0.3784], ["C", 0.3333, 0.0, 0.3784], ["C", 0.1667, 0.1667, 0.3784], ["C", 0.3333, 0.5, 0.3784], ["C", 0.5, 0.8333, 0.3784], ["C", 0.5, 0.3333, 0.3784], ["C", 0.6667, 0.6667, 0.3784], ["C", 0.8333, 0.0, 0.3784], ["C", 0.6667, 0.1667, 0.3784], ["C", 0.8333, 0.5, 0.3784], ["C", 0.0, 0.8333, 0.3784], ["C", 0.0, 0.3333, 0.3784], ["H", 0.1667, 0.6667, 0.3542], ["H", 0.3333, 0.0, 0.3542], ["H", 0.1667, 0.1667, 0.3542], ["H", 0.3333, 0.5, 0.3542], ["H", 0.5, 0.8333, 0.3542], ["H", 0.5, 0.3333, 0.3542], ["H", 0.6667, 0.6667, 0.3542], ["H", 0.8333, 0.0, 0.3542], ["H", 0.6667, 0.1667, 0.3542], ["H", 0.8333, 0.5, 0.3542], ["H", 0.0, 0.8333, 0.3542], ["H", 0.0, 0.3333, 0.3542], ["Si", 0.9996, 0.5031, 0.9991], ["Si", 0.163, 0.8364, 0.0004], ["Si", 0.9955, 0.0018, 0.0007], ["Si", 0.1665, 0.3382, 0.9989], ["Si", 0.3334, 0.6724, 0.0002], ["Si", 0.3335, 0.1745, 0.9994], ["Si", 0.5002, 0.5121, 1.0], ["Si", 0.6678, 0.8402, 0.0002], ["Si", 0.4931, 0.0021, 0.9999], ["Si", 0.6645, 0.3364, 0.9986], ["Si", 0.8319, 0.6666, 0.9983], ["Si", 0.8313, 0.1677, 0.9996], ["C", 0.1651, 0.6702, 0.0139], ["C", 0.3291, 0.0042, 0.0141], ["C", 0.1652, 0.1699, 0.0136], ["C", 0.3312, 0.5044, 0.0142], ["C", 0.4989, 0.8381, 0.0144], ["C", 0.5003, 0.3406, 0.0133], ["C", 0.6694, 0.6725, 0.014], ["C", 0.8327, 0.0045, 0.0151], ["C", 0.6636, 0.1689, 0.0131], ["C", 0.8318, 0.5009, 0.0134], ["C", 0.9964, 0.8342, 0.0139], ["C", 0.9985, 0.336, 0.0134], ["Si", 0.1663, 0.6671, 0.0569], ["Si", 0.3325, 0.0007, 0.057], ["Si", 0.1665, 0.1673, 0.0567], ["Si", 0.3328, 0.5006, 0.0569], ["Si", 0.4999, 0.8342, 0.057], ["Si", 0.5003, 0.3348, 0.0566], ["Si", 0.6676, 0.6676, 0.0568], ["Si", 0.8332, 0.0008, 0.0573], ["Si", 0.6663, 0.1671, 0.0565], ["Si", 0.8329, 0.5, 0.0565], ["Si", 0.999, 0.8331, 0.0569], ["Si", 0.9998, 0.3338, 0.0566], ["C", 0.1667, 0.5, 0.0712], ["C", 0.3333, 0.8333, 0.0712], ["C", 0.1667, 1.0, 0.0712], ["C", 0.3333, 0.3333, 0.0712], ["C", 0.5, 0.6667, 0.0712], ["C", 0.5, 0.1667, 0.0712], ["C", 0.6667, 0.5, 0.0712], ["C", 0.8333, 0.8333, 0.0712], ["C", 0.6667, 1.0, 0.0712], ["C", 0.8333, 0.3333, 0.0712], ["C", 0.0, 0.6667, 0.0712], ["C", 0.0, 0.1667, 0.0712], ["Si", 0.1667, 0.5, 0.1141], ["Si", 0.3333, 0.8333, 0.1141], ["Si", 0.1667, 1.0, 0.1141], ["Si", 0.3333, 0.3333, 0.1141], ["Si", 0.5, 0.6667, 0.1141], ["Si", 0.5, 0.1667, 0.1141], ["Si", 0.6667, 0.5, 0.1141], ["Si", 0.8333, 0.8333, 0.1141], ["Si", 0.6667, 1.0, 0.1141], ["Si", 0.8333, 0.3333, 0.1141], ["Si", 0.0, 0.6667, 0.1141], ["Si", 0.0, 0.1667, 0.1141], ["C", 0.1667, 0.6667, 0.1284], ["C", 0.3333, 0.0, 0.1284], ["C", 0.1667, 0.1667, 0.1284], ["C", 0.3333, 0.5, 0.1284], ["C", 0.5, 0.8333, 0.1284], ["C", 0.5, 0.3333, 0.1284], ["C", 0.6667, 0.6667, 0.1284], ["C", 0.8333, 0.0, 0.1284], ["C", 0.6667, 0.1667, 0.1284], ["C", 0.8333, 0.5, 0.1284], ["C", 0.0, 0.8333, 0.1284], ["C", 0.0, 0.3333, 0.1284], ["Si", 0.1667, 0.6667, 0.1711], ["Si", 0.3333, 0.0, 0.1711], ["Si", 0.1667, 0.1667, 0.1711], ["Si", 0.3333, 0.5, 0.1711], ["Si", 0.5, 0.8333, 0.1711], ["Si", 0.5, 0.3333, 0.1711], ["Si", 0.6667, 0.6667, 0.1711], ["Si", 0.8333, 0.0, 0.1711], ["Si", 0.6667, 0.1667, 0.1711], ["Si", 0.8333, 0.5, 0.1711], ["Si", 0.0, 0.8333, 0.1711], ["Si", 0.0, 0.3333, 0.1711], ["C", 1.0, 0.5, 0.1853], ["C", 0.1667, 0.8333, 0.1853], ["C", 0.0, 0.0, 0.1853], ["C", 0.1667, 0.3333, 0.1853], ["C", 0.3333, 0.6667, 0.1853], ["C", 0.3333, 0.1667, 0.1853], ["C", 0.5, 0.5, 0.1853], ["C", 0.6667, 0.8333, 0.1853], ["C", 0.5, 1.0, 0.1853], ["C", 0.6667, 0.3333, 0.1853], ["C", 0.8333, 0.6667, 0.1853], ["C", 0.8333, 0.1667, 0.1853], ["Si", 1.0, 0.5, 0.2282], ["Si", 0.1667, 0.8333, 0.2282], ["Si", 0.0, 0.0, 0.2282], ["Si", 0.1667, 0.3333, 0.2282], ["Si", 0.3333, 0.6667, 0.2282], ["Si", 0.3333, 0.1667, 0.2282], ["Si", 0.5, 0.5, 0.2282], ["Si", 0.6667, 0.8333, 0.2282], ["Si", 0.5, 1.0, 0.2282], ["Si", 0.6667, 0.3333, 0.2282], ["Si", 0.8333, 0.6667, 0.2282], ["Si", 0.8333, 0.1667, 0.2282], ["C", 0.1667, 0.6667, 0.2425], ["C", 0.3333, 0.0, 0.2425], ["C", 0.1667, 0.1667, 0.2425], ["C", 0.3333, 0.5, 0.2425], ["C", 0.5, 0.8333, 0.2425], ["C", 0.5, 0.3333, 0.2425], ["C", 0.6667, 0.6667, 0.2425], ["C", 0.8333, 0.0, 0.2425], ["C", 0.6667, 0.1667, 0.2425], ["C", 0.8333, 0.5, 0.2425], ["C", 0.0, 0.8333, 0.2425], ["C", 0.0, 0.3333, 0.2425], ["H", 0.1667, 0.6667, 0.2667], ["H", 0.3333, 0.0, 0.2667], ["H", 0.1667, 0.1667, 0.2667], ["H", 0.3333, 0.5, 0.2667], ["H", 0.5, 0.8333, 0.2667], ["H", 0.5, 0.3333, 0.2667], ["H", 0.6667, 0.6667, 0.2667], ["H", 0.8333, 0.0, 0.2667], ["H", 0.6667, 0.1667, 0.2667], ["H", 0.8333, 0.5, 0.2667], ["H", 0.0, 0.8333, 0.2667], ["H", 0.0, 0.3333, 0.2667], ["O", 0.8486, 0.1663, 0.6588], ["O", 0.4209, 0.2429, 0.8416], ["O", 0.8913, 0.6828, 0.7228], ["O", 0.357, 0.6695, 0.6579], ["O", 0.6733, 0.4376, 0.8964], ["O", 0.0291, 0.2377, 0.882], ["Y", 0.8038, 0.4836, 0.692], ["Sc", 0.3077, 0.0174, 0.9343], ["O", 0.0846, 0.3727, 0.715], ["O", 0.8606, 0.2644, 0.7964], ["O", 0.2222, 0.7119, 0.715], ["O", 0.8423, 0.6615, 0.9608], ["Sc", 0.7246, 0.6283, 0.8765], ["O", 0.3418, 0.281, 0.7684], ["O", 0.0049, 0.5116, 0.9617], ["O", 0.1621, 0.4278, 0.7779], ["O", 0.5833, 0.9247, 0.9099], ["Sc", 0.6468, 0.0998, 0.9336], ["O", 0.2625, 0.4205, 0.8366], ["Y", 0.2094, 0.1858, 0.8727], ["Y", 0.5533, 0.6495, 0.6857], ["O", 0.2136, 0.8414, 0.8424], ["O", 0.4792, 0.4648, 0.6564], ["Sc", 0.1517, 0.0822, 0.7451], ["Y", 0.2293, 0.6195, 0.8117], ["Sc", 0.5742, 0.2389, 0.8681], ["O", 0.6557, 0.4828, 0.7827], ["Y", 0.4374, 0.7601, 0.7471], ["O", 0.6726, 0.8477, 0.6576], ["O", 0.3489, 0.3753, 0.8968], ["Sc", 0.8147, 0.9729, 0.75], ["O", 0.5016, 0.5367, 0.9634], ["O", 0.1302, 0.9389, 0.7799], ["O", 0.514, 0.9365, 0.7138], ["O", 0.1169, 0.0933, 0.8295], ["O", 0.9136, 0.7473, 0.8973], ["O", 0.7893, 0.8026, 0.78], ["O", 0.4651, 0.6227, 0.7826], ["O", 0.3299, 0.6547, 0.9022], ["Y", 0.4933, 0.3871, 0.9312], ["Y", 0.4082, 0.8752, 0.8765], ["Sc", 0.6836, 0.0971, 0.8136], ["O", 0.1621, 0.9352, 0.7174], ["O", 0.6645, 0.3385, 0.9608], ["Y", 0.1079, 0.7568, 0.7511], ["O", 0.541, 0.1589, 0.7813], ["Sc", 0.716, 0.6454, 0.7491], ["O", 0.4754, 0.0064, 0.9628], ["O", 0.8264, 0.674, 0.6608], ["O", 0.6488, 0.3345, 0.6596], ["O", 0.038, 0.5265, 0.8424], ["Sc", 0.6042, 0.7736, 0.8138], ["Sc", 0.0521, 0.707, 0.8697], ["O", 0.3445, 0.1863, 0.9621], ["Y", 0.3332, 0.023, 0.8102], ["Sc", 0.1908, 0.549, 0.6872], ["O", 0.2143, 0.8296, 0.9064], ["Sc", 0.2677, 0.401, 0.7426], ["O", 0.9954, 0.5594, 0.777], ["O", 0.6297, 0.9595, 0.7734], ["O", 0.7766, 0.9734, 0.826], ["O", 0.8285, 0.1588, 0.9623], ["O", 0.5157, 0.0477, 0.8422], ["Sc", 0.9889, 0.8574, 0.6888], ["O", 0.1648, 0.3489, 0.6579], ["Sc", 0.8343, 0.4615, 0.9312], ["O", 0.2407, 0.2443, 0.7111], ["Y", 0.9535, 0.888, 0.8143], ["O", 0.5191, 0.0054, 0.6565], ["Y", 0.0527, 0.2456, 0.8124], ["O", 0.7985, 0.2737, 0.9106], ["O", 0.8833, 0.6786, 0.8393], ["O", 0.429, 0.7356, 0.8409], ["Y", 0.0157, 0.1788, 0.933], ["O", 0.6645, 0.7821, 0.7258], ["Sc", 0.5188, 0.7332, 0.934], ["O", 0.0065, 0.0137, 0.658], ["O", 0.7602, 0.2992, 0.8469], ["O", 0.6681, 0.8488, 0.9639], ["O", 0.7952, 0.122, 0.7225], ["O", 0.3678, 0.5699, 0.7155], ["Y", 0.3369, 0.9473, 0.6897], ["O", 0.9976, 0.5056, 0.6615], ["Sc", 0.1822, 0.6549, 0.9321], ["Y", 0.4423, 0.4232, 0.8102], ["O", 0.0101, 0.544, 0.9021], ["O", 0.9642, 0.0024, 0.7159], ["O", 0.1644, 0.3364, 0.9621], ["O", 0.3336, 0.1416, 0.6574], ["O", 0.9822, 0.9942, 0.9635], ["Sc", 0.9893, 0.8423, 0.9363], ["O", 0.0083, 0.125, 0.7695], ["O", 0.7465, 0.3431, 0.7346], ["O", 0.5856, 0.6049, 0.8412], ["O", 0.3368, 0.682, 0.963], ["O", 0.5852, 0.4759, 0.7161], ["Sc", 0.938, 0.36, 0.8756], ["O", 0.1575, 0.8376, 0.9623], ["O", 0.1465, 0.8337, 0.6587], ["O", 0.5804, 0.6393, 0.9027], ["O", 0.1383, 0.049, 0.9144], ["Sc", 0.5454, 0.3181, 0.7526], ["Y", 0.8395, 0.4773, 0.8125], ["Sc", 0.6128, 0.1067, 0.7422], ["O", 0.3049, 0.8053, 0.7796], ["Sc", 0.6807, 0.0108, 0.6829], ["O", 0.4655, 0.1641, 0.7177], ["Y", 0.946, 0.353, 0.7524], ["Sc", 0.4326, 0.2951, 0.6876], ["O", 0.4726, 0.121, 0.9054], ["Sc", 0.4004, 0.5584, 0.8728], ["Sc", 0.0368, 0.19, 0.6883]]}, "structure_after_r2scan": {"lattice_angstrom": [[9.228, 5.328, 0.0], [-9.228, 5.328, 0.0], [0.0, 0.0, 44.137]], "sites_fractional": [["Si", 0.0005, 0.4988, 0.6233], ["Si", 0.1624, 0.8291, 0.6215], ["Si", 0.0018, 0.0005, 0.6209], ["Si", 0.168, 0.3344, 0.621], ["Si", 0.3394, 0.6667, 0.6207], ["Si", 0.3318, 0.1577, 0.6205], ["Si", 0.4932, 0.4873, 0.6197], ["Si", 0.6688, 0.8345, 0.6199], ["Si", 0.5045, 0.9998, 0.6195], ["Si", 0.6626, 0.3296, 0.6221], ["Si", 0.8307, 0.6653, 0.6229], ["Si", 0.8386, 0.1678, 0.6211], ["C", 0.1677, 0.6643, 0.6082], ["C", 0.3325, 0.9932, 0.6065], ["C", 0.1683, 0.1665, 0.6071], ["C", 0.3335, 0.4982, 0.6061], ["C", 0.5026, 0.833, 0.6059], ["C", 0.4979, 0.3258, 0.6059], ["C", 0.6634, 0.6622, 0.6081], ["C", 0.8354, 0.0, 0.6064], ["C", 0.6706, 0.1682, 0.6071], ["C", 0.8327, 0.4989, 0.6089], ["C", 0.9971, 0.8309, 0.6073], ["C", 0.0014, 0.3346, 0.6071], ["Si", 0.1666, 0.6659, 0.5646], ["Si", 0.3329, 0.9984, 0.5638], ["Si", 0.167, 0.1669, 0.5641], ["Si", 0.333, 0.4995, 0.5637], ["Si", 0.5002, 0.8331, 0.5635], ["Si", 0.4995, 0.3316, 0.5636], ["Si", 0.6662, 0.6658, 0.5643], ["Si", 0.8338, 0.0002, 0.5638], ["Si", 0.6678, 0.1675, 0.5641], ["Si", 0.8334, 0.4998, 0.5649], ["Si", 0.9991, 0.8326, 0.5642], ["Si", 0.0, 0.3338, 0.5642], ["C", 0.1667, 0.5, 0.5497], ["C", 0.3333, 0.8333, 0.5497], ["C", 0.1667, 1.0, 0.5497], ["C", 0.3333, 0.3333, 0.5497], ["C", 0.5, 0.6667, 0.5497], ["C", 0.5, 0.1667, 0.5497], ["C", 0.6667, 0.5, 0.5497], ["C", 0.8333, 0.8333, 0.5497], ["C", 0.6667, 1.0, 0.5497], ["C", 0.8333, 0.3333, 0.5497], ["C", 0.0, 0.6667, 0.5497], ["C", 0.0, 0.1667, 0.5497], ["Si", 0.1667, 0.5, 0.5068], ["Si", 0.3333, 0.8333, 0.5068], ["Si", 0.1667, 1.0, 0.5068], ["Si", 0.3333, 0.3333, 0.5068], ["Si", 0.5, 0.6667, 0.5068], ["Si", 0.5, 0.1667, 0.5068], ["Si", 0.6667, 0.5, 0.5068], ["Si", 0.8333, 0.8333, 0.5068], ["Si", 0.6667, 1.0, 0.5068], ["Si", 0.8333, 0.3333, 0.5068], ["Si", 0.0, 0.6667, 0.5068], ["Si", 0.0, 0.1667, 0.5068], ["C", 0.1667, 0.6667, 0.4925], ["C", 0.3333, 0.0, 0.4925], ["C", 0.1667, 0.1667, 0.4925], ["C", 0.3333, 0.5, 0.4925], ["C", 0.5, 0.8333, 0.4925], ["C", 0.5, 0.3333, 0.4925], ["C", 0.6667, 0.6667, 0.4925], ["C", 0.8333, 0.0, 0.4925], ["C", 0.6667, 0.1667, 0.4925], ["C", 0.8333, 0.5, 0.4925], ["C", 0.0, 0.8333, 0.4925], ["C", 0.0, 0.3333, 0.4925], ["Si", 0.1667, 0.6667, 0.4497], ["Si", 0.3333, 0.0, 0.4497], ["Si", 0.1667, 0.1667, 0.4497], ["Si", 0.3333, 0.5, 0.4497], ["Si", 0.5, 0.8333, 0.4497], ["Si", 0.5, 0.3333, 0.4497], ["Si", 0.6667, 0.6667, 0.4497], ["Si", 0.8333, 0.0, 0.4497], ["Si", 0.6667, 0.1667, 0.4497], ["Si", 0.8333, 0.5, 0.4497], ["Si", 0.0, 0.8333, 0.4497], ["Si", 0.0, 0.3333, 0.4497], ["C", 1.0, 0.5, 0.4356], ["C", 0.1667, 0.8333, 0.4356], ["C", 0.0, 0.0, 0.4356], ["C", 0.1667, 0.3333, 0.4356], ["C", 0.3333, 0.6667, 0.4356], ["C", 0.3333, 0.1667, 0.4356], ["C", 0.5, 0.5, 0.4356], ["C", 0.6667, 0.8333, 0.4356], ["C", 0.5, 1.0, 0.4356], ["C", 0.6667, 0.3333, 0.4356], ["C", 0.8333, 0.6667, 0.4356], ["C", 0.8333, 0.1667, 0.4356], ["Si", 1.0, 0.5, 0.3927], ["Si", 0.1667, 0.8333, 0.3927], ["Si", 0.0, 0.0, 0.3927], ["Si", 0.1667, 0.3333, 0.3927], ["Si", 0.3333, 0.6667, 0.3927], ["Si", 0.3333, 0.1667, 0.3927], ["Si", 0.5, 0.5, 0.3927], ["Si", 0.6667, 0.8333, 0.3927], ["Si", 0.5, 1.0, 0.3927], ["Si", 0.6667, 0.3333, 0.3927], ["Si", 0.8333, 0.6667, 0.3927], ["Si", 0.8333, 0.1667, 0.3927], ["C", 0.1667, 0.6667, 0.3784], ["C", 0.3333, 0.0, 0.3784], ["C", 0.1667, 0.1667, 0.3784], ["C", 0.3333, 0.5, 0.3784], ["C", 0.5, 0.8333, 0.3784], ["C", 0.5, 0.3333, 0.3784], ["C", 0.6667, 0.6667, 0.3784], ["C", 0.8333, 0.0, 0.3784], ["C", 0.6667, 0.1667, 0.3784], ["C", 0.8333, 0.5, 0.3784], ["C", 0.0, 0.8333, 0.3784], ["C", 0.0, 0.3333, 0.3784], ["H", 0.1667, 0.6667, 0.3542], ["H", 0.3333, 0.0, 0.3542], ["H", 0.1667, 0.1667, 0.3542], ["H", 0.3333, 0.5, 0.3542], ["H", 0.5, 0.8333, 0.3542], ["H", 0.5, 0.3333, 0.3542], ["H", 0.6667, 0.6667, 0.3542], ["H", 0.8333, 0.0, 0.3542], ["H", 0.6667, 0.1667, 0.3542], ["H", 0.8333, 0.5, 0.3542], ["H", 0.0, 0.8333, 0.3542], ["H", 0.0, 0.3333, 0.3542], ["Si", 0.0011, 0.5015, 0.9995], ["Si", 0.1641, 0.8348, 0.0004], ["Si", 0.9962, 0.9997, 0.0007], ["Si", 0.1664, 0.3356, 0.9989], ["Si", 0.3347, 0.6704, 0.0004], ["Si", 0.3346, 0.1718, 0.9993], ["Si", 0.5004, 0.5088, 0.9999], ["Si", 0.6681, 0.8379, 0.0004], ["Si", 0.4946, 0.9997, 0.0002], ["Si", 0.6663, 0.3341, 0.999], ["Si", 0.8324, 0.665, 0.9985], ["Si", 0.8325, 0.1655, 0.0], ["C", 0.1665, 0.6688, 0.0138], ["C", 0.3304, 0.0024, 0.0141], ["C", 0.1662, 0.168, 0.0133], ["C", 0.3317, 0.502, 0.0141], ["C", 0.4996, 0.836, 0.0146], ["C", 0.5013, 0.3386, 0.0131], ["C", 0.6692, 0.6702, 0.0139], ["C", 0.8333, 0.0022, 0.0152], ["C", 0.6647, 0.1669, 0.0134], ["C", 0.8331, 0.4996, 0.0134], ["C", 0.9975, 0.8329, 0.0139], ["C", 0.9993, 0.3344, 0.0136], ["Si", 0.1666, 0.6669, 0.0569], ["Si", 0.3325, 0.0003, 0.0569], ["Si", 0.1667, 0.1669, 0.0566], ["Si", 0.3328, 0.5001, 0.0568], ["Si", 0.4999, 0.8338, 0.0571], ["Si", 0.5004, 0.3344, 0.0565], ["Si", 0.6675, 0.6672, 0.0567], ["Si", 0.8333, 0.0003, 0.0573], ["Si", 0.6664, 0.1667, 0.0567], ["Si", 0.833, 0.4997, 0.0566], ["Si", 0.9991, 0.8329, 0.0569], ["Si", 0.9998, 0.3334, 0.0566], ["C", 0.1667, 0.5, 0.0712], ["C", 0.3333, 0.8333, 0.0712], ["C", 0.1667, 1.0, 0.0712], ["C", 0.3333, 0.3333, 0.0712], ["C", 0.5, 0.6667, 0.0712], ["C", 0.5, 0.1667, 0.0712], ["C", 0.6667, 0.5, 0.0712], ["C", 0.8333, 0.8333, 0.0712], ["C", 0.6667, 1.0, 0.0712], ["C", 0.8333, 0.3333, 0.0712], ["C", 0.0, 0.6667, 0.0712], ["C", 0.0, 0.1667, 0.0712], ["Si", 0.1667, 0.5, 0.1141], ["Si", 0.3333, 0.8333, 0.1141], ["Si", 0.1667, 1.0, 0.1141], ["Si", 0.3333, 0.3333, 0.1141], ["Si", 0.5, 0.6667, 0.1141], ["Si", 0.5, 0.1667, 0.1141], ["Si", 0.6667, 0.5, 0.1141], ["Si", 0.8333, 0.8333, 0.1141], ["Si", 0.6667, 1.0, 0.1141], ["Si", 0.8333, 0.3333, 0.1141], ["Si", 0.0, 0.6667, 0.1141], ["Si", 0.0, 0.1667, 0.1141], ["C", 0.1667, 0.6667, 0.1284], ["C", 0.3333, 0.0, 0.1284], ["C", 0.1667, 0.1667, 0.1284], ["C", 0.3333, 0.5, 0.1284], ["C", 0.5, 0.8333, 0.1284], ["C", 0.5, 0.3333, 0.1284], ["C", 0.6667, 0.6667, 0.1284], ["C", 0.8333, 0.0, 0.1284], ["C", 0.6667, 0.1667, 0.1284], ["C", 0.8333, 0.5, 0.1284], ["C", 0.0, 0.8333, 0.1284], ["C", 0.0, 0.3333, 0.1284], ["Si", 0.1667, 0.6667, 0.1711], ["Si", 0.3333, 0.0, 0.1711], ["Si", 0.1667, 0.1667, 0.1711], ["Si", 0.3333, 0.5, 0.1711], ["Si", 0.5, 0.8333, 0.1711], ["Si", 0.5, 0.3333, 0.1711], ["Si", 0.6667, 0.6667, 0.1711], ["Si", 0.8333, 0.0, 0.1711], ["Si", 0.6667, 0.1667, 0.1711], ["Si", 0.8333, 0.5, 0.1711], ["Si", 0.0, 0.8333, 0.1711], ["Si", 0.0, 0.3333, 0.1711], ["C", 1.0, 0.5, 0.1853], ["C", 0.1667, 0.8333, 0.1853], ["C", 0.0, 0.0, 0.1853], ["C", 0.1667, 0.3333, 0.1853], ["C", 0.3333, 0.6667, 0.1853], ["C", 0.3333, 0.1667, 0.1853], ["C", 0.5, 0.5, 0.1853], ["C", 0.6667, 0.8333, 0.1853], ["C", 0.5, 1.0, 0.1853], ["C", 0.6667, 0.3333, 0.1853], ["C", 0.8333, 0.6667, 0.1853], ["C", 0.8333, 0.1667, 0.1853], ["Si", 1.0, 0.5, 0.2282], ["Si", 0.1667, 0.8333, 0.2282], ["Si", 0.0, 0.0, 0.2282], ["Si", 0.1667, 0.3333, 0.2282], ["Si", 0.3333, 0.6667, 0.2282], ["Si", 0.3333, 0.1667, 0.2282], ["Si", 0.5, 0.5, 0.2282], ["Si", 0.6667, 0.8333, 0.2282], ["Si", 0.5, 1.0, 0.2282], ["Si", 0.6667, 0.3333, 0.2282], ["Si", 0.8333, 0.6667, 0.2282], ["Si", 0.8333, 0.1667, 0.2282], ["C", 0.1667, 0.6667, 0.2425], ["C", 0.3333, 0.0, 0.2425], ["C", 0.1667, 0.1667, 0.2425], ["C", 0.3333, 0.5, 0.2425], ["C", 0.5, 0.8333, 0.2425], ["C", 0.5, 0.3333, 0.2425], ["C", 0.6667, 0.6667, 0.2425], ["C", 0.8333, 0.0, 0.2425], ["C", 0.6667, 0.1667, 0.2425], ["C", 0.8333, 0.5, 0.2425], ["C", 0.0, 0.8333, 0.2425], ["C", 0.0, 0.3333, 0.2425], ["H", 0.1667, 0.6667, 0.2667], ["H", 0.3333, 0.0, 0.2667], ["H", 0.1667, 0.1667, 0.2667], ["H", 0.3333, 0.5, 0.2667], ["H", 0.5, 0.8333, 0.2667], ["H", 0.5, 0.3333, 0.2667], ["H", 0.6667, 0.6667, 0.2667], ["H", 0.8333, 0.0, 0.2667], ["H", 0.6667, 0.1667, 0.2667], ["H", 0.8333, 0.5, 0.2667], ["H", 0.0, 0.8333, 0.2667], ["H", 0.0, 0.3333, 0.2667], ["O", 0.8499, 0.1644, 0.6587], ["O", 0.4314, 0.2328, 0.8416], ["O", 0.8999, 0.6725, 0.7222], ["O", 0.3582, 0.6679, 0.6578], ["O", 0.6841, 0.4287, 0.8966], ["O", 0.0374, 0.2288, 0.8815], ["Y", 0.8096, 0.4745, 0.6912], ["Sc", 0.3124, 0.0087, 0.9346], ["O", 0.0899, 0.3625, 0.7153], ["O", 0.8675, 0.2526, 0.7964], ["O", 0.2291, 0.7011, 0.7148], ["O", 0.8433, 0.66, 0.961], ["Sc", 0.7347, 0.6197, 0.8768], ["O", 0.3483, 0.2704, 0.7679], ["O", 0.0081, 0.5087, 0.9618], ["O", 0.166, 0.4125, 0.7777], ["O", 0.5874, 0.9116, 0.9099], ["Sc", 0.6487, 0.0856, 0.9339], ["O", 0.2705, 0.4085, 0.8365], ["Y", 0.2152, 0.1759, 0.8732], ["Y", 0.5639, 0.6442, 0.6852], ["O", 0.2253, 0.8321, 0.8429], ["O", 0.4781, 0.4588, 0.6566], ["Sc", 0.1585, 0.071, 0.7451], ["Y", 0.241, 0.607, 0.8116], ["Sc", 0.5826, 0.2278, 0.8684], ["O", 0.6614, 0.4707, 0.7823], ["Y", 0.4442, 0.7484, 0.7468], ["O", 0.6736, 0.844, 0.6577], ["O", 0.3626, 0.3649, 0.8961], ["Sc", 0.8193, 0.9586, 0.7499], ["O", 0.5024, 0.5295, 0.963], ["O", 0.1387, 0.9267, 0.7798], ["O", 0.5195, 0.925, 0.7135], ["O", 0.1318, 0.0835, 0.8292], ["O", 0.9243, 0.7443, 0.8969], ["O", 0.7912, 0.7868, 0.7802], ["O", 0.4646, 0.6097, 0.7835], ["O", 0.3346, 0.6386, 0.9024], ["Y", 0.5026, 0.3794, 0.9318], ["Y", 0.416, 0.8632, 0.8766], ["Sc", 0.6903, 0.0843, 0.8132], ["O", 0.1677, 0.9249, 0.7173], ["O", 0.6684, 0.334, 0.961], ["Y", 0.1168, 0.7462, 0.7508], ["O", 0.5469, 0.147, 0.7811], ["Sc", 0.7257, 0.6324, 0.7485], ["O", 0.4787, 0.0012, 0.9631], ["O", 0.825, 0.6679, 0.6611], ["O", 0.6484, 0.3291, 0.6595], ["O", 0.0478, 0.5163, 0.8421], ["Sc", 0.6121, 0.7594, 0.8136], ["Sc", 0.0609, 0.6992, 0.8697], ["O", 0.3483, 0.1808, 0.9619], ["Y", 0.34, 0.0147, 0.811], ["Sc", 0.1961, 0.5376, 0.6865], ["O", 0.225, 0.8191, 0.9065], ["Sc", 0.2739, 0.3911, 0.742], ["O", 0.9979, 0.5477, 0.7761], ["O", 0.6357, 0.9475, 0.7732], ["O", 0.7876, 0.9639, 0.8254], ["O", 0.8309, 0.1564, 0.9628], ["O", 0.5252, 0.0373, 0.8424], ["Sc", 0.9942, 0.8489, 0.6883], ["O", 0.1656, 0.3436, 0.6581], ["Sc", 0.8392, 0.4459, 0.9314], ["O", 0.244, 0.2338, 0.7109], ["Y", 0.9614, 0.8807, 0.8135], ["O", 0.5218, 0.0032, 0.6565], ["Y", 0.0596, 0.2329, 0.8125], ["O", 0.8086, 0.2603, 0.9108], ["O", 0.8942, 0.6701, 0.8389], ["O", 0.4394, 0.7244, 0.8412], ["Y", 0.0141, 0.173, 0.9332], ["O", 0.67, 0.7681, 0.7265], ["Sc", 0.5212, 0.7187, 0.9347], ["O", 0.0062, 0.007, 0.6581], ["O", 0.7687, 0.29, 0.8469], ["O", 0.6673, 0.8466, 0.9639], ["O", 0.8011, 0.1106, 0.7227], ["O", 0.3753, 0.5595, 0.7148], ["Y", 0.3394, 0.9335, 0.6894], ["O", 0.0017, 0.5009, 0.6613], ["Sc", 0.1874, 0.6434, 0.9319], ["Y", 0.4491, 0.4097, 0.8101], ["O", 0.0141, 0.5337, 0.9018], ["O", 0.9709, 0.9921, 0.7162], ["O", 0.1618, 0.3321, 0.9619], ["O", 0.3326, 0.1362, 0.6572], ["O", 0.9837, 0.9917, 0.9634], ["Sc", 0.9904, 0.8372, 0.9369], ["O", 0.011, 0.1019, 0.771], ["O", 0.7501, 0.33, 0.7338], ["O", 0.5948, 0.5917, 0.8409], ["O", 0.3404, 0.6785, 0.9631], ["O", 0.5925, 0.4654, 0.716], ["Sc", 0.9459, 0.3513, 0.8753], ["O", 0.1588, 0.8358, 0.9624], ["O", 0.1479, 0.8278, 0.6586], ["O", 0.5897, 0.6302, 0.9028], ["O", 0.1451, 0.0398, 0.9144], ["Sc", 0.5509, 0.3059, 0.7522], ["Y", 0.848, 0.4677, 0.8126], ["Sc", 0.6175, 0.0944, 0.7419], ["O", 0.3114, 0.7902, 0.7794], ["Sc", 0.684, 0.0087, 0.6819], ["O", 0.4689, 0.1521, 0.7173], ["Y", 0.9497, 0.3421, 0.7523], ["Sc", 0.4392, 0.2867, 0.687], ["O", 0.4822, 0.1123, 0.906], ["Sc", 0.4109, 0.5476, 0.8728], ["Sc", 0.0429, 0.1811, 0.6882]]}, "definitions": "The barrier for holes is the channel's valence edge less the insulator's, and that for electrons is the insulator's conduction edge less the channel's. By our own rule, the glass's valence edge passes over one filled level for every 20 anions, which in oxides usually puts it 0.2 to 0.7 eV under the highest, and with nitrogen can put it further. Its conduction edge passes over up to as many empty levels that are spread over fewer than ten atoms.", "run_times": ["r²SCAN and HSE06 on the channel's crystal (8 atoms): 8 s on 16 vCPUs (Intel Xeon).", "melt, quench and vibrations of the glass with PET-MAD, 6 runs (100 atoms): 2,386 to 2,491 s each on 4 vCPUs (AMD EPYC).", "r²SCAN relaxation of the glass in the DFT code, 6 runs (100 atoms): 140 to 402 s each on 16 vCPUs (AMD EPYC, Intel Xeon).", "levels of the glass in the DFT code, once with HSE06 and twice with dielectric-dependent PBE0, 6 runs (100 atoms): 221 to 456 s each on 16 vCPUs (AMD EPYC, Intel Xeon).", "melt and quench of the insulator on the channel with PET-MAD, 10 runs (280 atoms): 610 to 1,450 s each on 16 vCPUs (AMD EPYC, Intel Xeon).", "r²SCAN relaxation of the stack in the DFT code, 10 runs (376 atoms): 204 to 791 s each on 16 vCPUs (AMD EPYC, Intel Xeon)."]}